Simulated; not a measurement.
{"subject": "A step of wet etching: the Si–O bond of Si(CH₃)₃–OSi(OH)₃, attacked in water by acetic acid, with 3 further water molecules", "context": "The cluster is a free molecule that stands for one site of a silylated oxide or low-k film, with no lattice to hold it. The etchant is met in etchants and developers with acetic acid. Clusters and etchants are crossed systematically, so this needn't be a workable etch, and one step's rate isn't a film's etch rate.", "cluster_smiles": "C[Si:1](C)(C)[O:2][Si](O)(O)O", "etchant_smiles": "[OH:3]C(C)=O", "numbered_atoms": "1 is the centre, 2 leaves it, and 3 or an atom like it attacks. Protons on N, O, S and halogens are free to move, so the names are of the starting forms.", "total_charge": 0, "method": {"search": "A learned potential (OrbMol-v2), with a correction for the solvent that we fitted to DFT, searched at random for the complexes, intermediates and saddles, with protons passing directly or by way of the other molecules. It kept only paths on which the named etchant breaks the named bond, though a water may bind the centre too, and which leave the cluster's other bonds whole. So an attack by another of the molecules, on another bond or on a capping group may be faster. Most of that search ran on a quicker network that we taught to copy the potential, which then refined the lowest. All structures are closed shells, so no path by way of radicals, or of the solid's own electrons and holes, was searched.", "structures_and_vibrations": "B3LYP-D4 in PySCF, in a C-PCM continuum of water with SMD's radii (but at least 2 Å for metals), then converged the lowest candidates, followed each saddle downhill to both its ends by relaxations in short steps, and gave the vibrations, by differences of its forces. Its basis is def2-SVP on H to F, and def2-TZVP on heavier atoms without the main groups' f functions, with diffuse functions on N, chalcogens and halogens. Every structure, vibration and energy here is from DFT or beyond. ", "energies": "Final energies are single points by PySCF, in the def2-TZVPD basis with density fitting, in SMD's continuum of water at 25 °C, with SMD18's radii for Br and I and at least 2 Å for each metal. Elements past Kr have def2's scalar-relativistic core potentials, and there is no other relativity, no spin–orbit coupling and no counterpoise correction. The second continuum is C-PCM, with 1.2 times the van der Waals radii (1.32 Å for H, and at least 2.4 Å for metals) and no surface tensions. The values in a vacuum are on the same structures. There most ions with two or more negative charges don't bind their last electrons, which only the basis holds in. CCSD(T) is a composite estimate of its basis limit in a vacuum, with ωB97M-V's solvation energy added: Hartree–Fock in quadruple zeta, MP2's correlation extrapolated from triple and quadruple zeta (both by PySCF), and Psi4's DLPNO-CCSD(T) less its local MP2 in triple zeta, with its normal cut-offs, but for a tight one on pairs and looser ones on triples. The bases are jun-cc-pV(n+d)Z for H, B to F and Al to Cl, cc-pwCVnZ for the d block, and aug-cc-pwCVnZ less its highest diffuse shell for the heavier p block, with core potentials from Cu on. The d block's outer cores and the heavier p block's d shells are correlated, and other cores are frozen. On 14 small reactions of ours, the local approximation was 0.014 eV (0.6% of their mean size) from canonical CCSD(T) on average, and at most 0.04 eV (3%), and bound every complex a little too weakly.", "charges_and_bond_orders": "Charges, Wiberg's bond orders (both in intrinsic atomic orbitals) and frontier levels are ωB97M-V's in SMD. Atoms are numbered by their lines in that point's own structure, and angles are in degrees.", "free_energies": "A free energy adds to each method's energy the zero-point and thermal terms of a rigid rotor and harmonic oscillator, with Grimme's free-rotor entropy for soft modes, at 1 mol/L. Each state is the lowest arrangement that was found for it, with no symmetry number or entropy of conformers, so values are for one bond. Changes of conformer and of hydrogen bonds, the moves of protons away from an intermediate's centre or within the reactants' and products' complexes, and a metal's uptake of water are all taken to be fast.", "barriers_and_rates": "The barrier is the largest rise in free energy along the path, from the separate reactants, their complex, or any intermediate that is reached before that rise's top. B3LYP-D4, with estimated thermal terms, judges which minima off the path are so reached. But where such a minimum seemed deep enough to raise the barrier, and its way in lay within about 30 kJ/mol of that top, ωB97M-V at 25 °C settles it for all methods. Every method's barrier is along the path that is lowest by ωB97M-V, which needn't be its own lowest. Rates are Eyring's, with no tunnelling or recrossing. The continuum is that of pure water at 25 °C at every temperature, which is a rough stand-in for a hot or concentrated bath, and its own entropy is counted in the energy. Bringing molecules together costs a gas's entropy here, so a barrier from the separate reactants probably grows too fast with temperature, by roughly 15 kJ/mol in 100 K, and these rates give no reliable activation energy."}, "known_errors": "These calculations missed their check against measurements, in every method. On 31 measured rates of molecules in water, ωB97M-V's barriers are 13 kJ/mol (17%) off on average, which is over a hundredfold in rate. It orders 49 of 53 clearly different pairs of molecules' rates rightly, but its differences are about as far off as the measured ones are large. Against 19 etch rates of Si, Ge and their compounds, each taken as one site's barrier, it's 27 kJ/mol (30%) off, and orders only 16 of 21 clear pairs rightly, so it doesn't predict selectivities. Its 22 activation energies are 30 kJ/mol (51%) too low on average. No molecule tested an oxidation, fluoride's attack on Si, or any bond of Si or Ge but Si–O, and nothing tested HfO₂, ZrO₂, a low-k film or any III–V compound but AlN. For Si–O bonds, ωB97M-V's barriers are 13 kJ/mol (19%) too high on average for four methylsiloxanes with H₃O⁺ and OH⁻, but 30 (30%) too low against six etch rates of silica. In our own tests, three new searches in place of the one, with an earlier and less thorough way of following them up, moved 102 barriers by 4 kJ/mol (6%) on average, 13 of them by over 10, and by at most 26. Converging and vibrating the structures again in a triple-zeta basis on every atom moved 21 smaller cases' barriers by 1.2 kJ/mol (1.4%) on average, and by at most 4. The forces leave out the grid's response. Adding it, on a finer grid, moved 34 structures' free energies by 0.3 kJ/mol on average (0.4% of a typical barrier), and by at most 3.", "separate_reactants": {"about": "The zero of every level is the cluster alone at 1 mol/L, and the etchant together with its waters at 1 mol/L, each in the continuum.", "cluster": {"centre": "Si2", "centre's_charge": 1.6, "centre's_neighbours": [{"atoms": "Si2–O5", "group": "O(Si), which leaves", "length_ang": 1.676, "bond_order": 0.69, "charge": -1.01, "hydrogen_bonds_accepted": 0}, {"atoms": "Si2–C1", "group": "CH₃", "length_ang": 1.861, "bond_order": 0.84, "charge": -0.91, "angle_from_the_leaving_atom": 106}, {"atoms": "Si2–C3", "group": "CH₃", "length_ang": 1.864, "bond_order": 0.83, "charge": -0.92, "angle_from_the_leaving_atom": 108}, {"atoms": "Si2–C4", "group": "CH₃", "length_ang": 1.864, "bond_order": 0.83, "charge": -0.92, "angle_from_the_leaving_atom": 108}], "highest_filled_eV": -10.325, "lowest_empty_eV": 0.655, "imaginary_modes_counted_as_real_per_cm": ["32i"]}, "etchant_with_its_waters": {"molecules": "C₂H₄O₂ + 3 H₂O", "highest_filled_eV": -10.681}}, "mechanism": "associative: the centre takes a new group, and the bond breaks afterwards", "lowest_path_found": [{"point": "the reactants' complex", "molecules": "Si₂C₃H₁₂O₄ + C₂H₄O₂ + 3 H₂O", "free_energy_at_25_C_kJ_per_mol": {"ωB97M-V": 13.7, "PBE0-D3(BJ)": 9.1, "r²SCAN-D4": 8.2, "LC-ωPBE-D3(BJ)": 14.5, "ωB97M-V in C-PCM": 17.5}, "energy_without_thermal_terms_by_ωB97M-V_kJ_per_mol": -53.9, "centre": "Si2", "centre's_charge": 1.58, "centre's_neighbours": [{"atoms": "Si2–O5", "group": "O(Si), which leaves", "length_ang": 1.691, "bond_order": 0.68, "charge": -1.0, "hydrogen_bonds_accepted": 1}, {"atoms": "Si2–C1", "group": "CH₃", "length_ang": 1.864, "bond_order": 0.83, "charge": -0.91, "angle_from_the_leaving_atom": 108}, {"atoms": "Si2–C3", "group": "CH₃", "length_ang": 1.862, "bond_order": 0.84, "charge": -0.91, "angle_from_the_leaving_atom": 108}, {"atoms": "Si2–C4", "group": "CH₃", "length_ang": 1.861, "bond_order": 0.85, "charge": -0.91, "angle_from_the_leaving_atom": 106}]}, {"point": "saddle 1", "what": "Between the two ends of its descents, Si2–O13 forms, H29 moves from O10 to O14 and H34 moves from O14 to O16.", "unstable_mode_per_cm": "61i", "that_mode_mostly_changes": ["Si2–O13"], "free_energy_at_25_C_kJ_per_mol": {"ωB97M-V": 117.5, "PBE0-D3(BJ)": 121.5, "r²SCAN-D4": 115.4, "LC-ωPBE-D3(BJ)": 122.2, "ωB97M-V in C-PCM": 140.2}, "energy_without_thermal_terms_by_ωB97M-V_kJ_per_mol": 46.5, "centre": "Si2", "centre's_charge": 1.49, "centre's_neighbours": [{"atoms": "Si2–O5", "group": "O(Si), which leaves", "length_ang": 1.82, "bond_order": 0.49, "charge": -1.0, "hydrogen_bonds_accepted": 1}, {"atoms": "Si2–C1", "group": "CH₃", "length_ang": 1.881, "bond_order": 0.85, "charge": -0.87, "angle_from_the_leaving_atom": 92}, {"atoms": "Si2–C3", "group": "CH₃", "length_ang": 1.884, "bond_order": 0.85, "charge": -0.86, "angle_from_the_leaving_atom": 92}, {"atoms": "Si2–C4", "group": "CH₃", "length_ang": 1.874, "bond_order": 0.85, "charge": -0.89, "angle_from_the_leaving_atom": 101}, {"atoms": "Si2–O13", "group": "O(C)", "length_ang": 2.262, "bond_order": 0.23, "charge": -0.67, "hydrogen_bonds_accepted": 0, "angle_from_the_leaving_atom": 173}], "other_changing_bonds": [{"atoms": "O14–H34", "length_ang": 1.489, "bond_order": 0.21}, {"atoms": "O16–H34", "length_ang": 1.046, "bond_order": 0.62}]}, {"point": "intermediate 1", "what": "an adduct", "molecules": "Si₂C₅H₁₅O₆⁻ + H₃O⁺ + 2 H₂O", "free_energy_at_25_C_kJ_per_mol": {"ωB97M-V": 111.7, "PBE0-D3(BJ)": 116.4, "r²SCAN-D4": 109.7, "LC-ωPBE-D3(BJ)": 116.1, "ωB97M-V in C-PCM": 130.2}, "energy_without_thermal_terms_by_ωB97M-V_kJ_per_mol": 41.1, "centre": "Si2", "centre's_charge": 1.48, "centre's_neighbours": [{"atoms": "Si2–O5", "group": "O(Si), which leaves", "length_ang": 1.933, "bond_order": 0.39, "charge": -0.99, "hydrogen_bonds_accepted": 1}, {"atoms": "Si2–C1", "group": "CH₃", "length_ang": 1.887, "bond_order": 0.84, "charge": -0.87, "angle_from_the_leaving_atom": 88}, {"atoms": "Si2–C3", "group": "CH₃", "length_ang": 1.891, "bond_order": 0.84, "charge": -0.86, "angle_from_the_leaving_atom": 88}, {"atoms": "Si2–C4", "group": "CH₃", "length_ang": 1.879, "bond_order": 0.84, "charge": -0.88, "angle_from_the_leaving_atom": 97}, {"atoms": "Si2–O13", "group": "O(C)", "length_ang": 1.995, "bond_order": 0.36, "charge": -0.65, "hydrogen_bonds_accepted": 0, "angle_from_the_leaving_atom": 174}]}, {"point": "saddle 2", "what": "Between the two ends of its descents, Si2–O5 breaks and H34 moves from O14 to O5.", "unstable_mode_per_cm": "161i", "that_mode_mostly_changes": ["O5–H34", "Si2–O5", "O14–H34"], "free_energy_at_25_C_kJ_per_mol": {"ωB97M-V": 113.4, "PBE0-D3(BJ)": 117.1, "r²SCAN-D4": 110.4, "LC-ωPBE-D3(BJ)": 117.6, "ωB97M-V in C-PCM": 126.8}, "energy_without_thermal_terms_by_ωB97M-V_kJ_per_mol": 43.7, "centre": "Si2", "centre's_charge": 1.48, "centre's_neighbours": [{"atoms": "Si2–O5", "group": "O(Si), which leaves", "length_ang": 2.082, "bond_order": 0.3, "charge": -0.98, "hydrogen_bonds_accepted": 1}, {"atoms": "Si2–C1", "group": "CH₃", "length_ang": 1.884, "bond_order": 0.85, "charge": -0.87, "angle_from_the_leaving_atom": 85}, {"atoms": "Si2–C3", "group": "CH₃", "length_ang": 1.875, "bond_order": 0.85, "charge": -0.88, "angle_from_the_leaving_atom": 94}, {"atoms": "Si2–C4", "group": "CH₃", "length_ang": 1.887, "bond_order": 0.85, "charge": -0.86, "angle_from_the_leaving_atom": 84}, {"atoms": "Si2–O13", "group": "O(C)", "length_ang": 1.905, "bond_order": 0.43, "charge": -0.65, "hydrogen_bonds_accepted": 0, "angle_from_the_leaving_atom": 174}], "other_changing_bonds": [{"atoms": "O5–H34", "length_ang": 1.364, "bond_order": 0.28}, {"atoms": "O14–H34", "length_ang": 1.098, "bond_order": 0.55}]}, {"point": "the products' complex", "molecules": "SiC₅H₁₂O₂ + SiH₄O₄ + 3 H₂O", "free_energy_at_25_C_kJ_per_mol": {"ωB97M-V": 39.3, "PBE0-D3(BJ)": 39.0, "r²SCAN-D4": 37.5, "LC-ωPBE-D3(BJ)": 43.3, "ωB97M-V in C-PCM": 49.0}, "energy_without_thermal_terms_by_ωB97M-V_kJ_per_mol": -23.8, "centre": "Si2", "centre's_charge": 1.56, "centre's_neighbours": [{"atoms": "Si2–O5", "group": "OH(Si), which leaves", "length_ang": 4.054, "bond_order": 0, "charge": -0.9, "hydrogen_bonds_accepted": 1}, {"atoms": "Si2–C1", "group": "CH₃", "length_ang": 1.856, "bond_order": 0.86, "charge": -0.9}, {"atoms": "Si2–C3", "group": "CH₃", "length_ang": 1.855, "bond_order": 0.86, "charge": -0.9}, {"atoms": "Si2–C4", "group": "CH₃", "length_ang": 1.857, "bond_order": 0.86, "charge": -0.91}, {"atoms": "Si2–O13", "group": "O(C)", "length_ang": 1.736, "bond_order": 0.6, "charge": -0.64, "hydrogen_bonds_accepted": 0}]}], "barrier": {"at_25_C_kJ_per_mol": {"ωB97M-V": 117.5, "PBE0-D3(BJ)": 121.5, "r²SCAN-D4": 115.4, "LC-ωPBE-D3(BJ)": 122.2, "ωB97M-V in C-PCM": 140.2}, "range_over_the_methods_kJ_per_mol": 24.8, "that_range_as_percent_of_ωB97M-V's_barrier": 21, "by_ωB97M-V_it_runs": "from the separate reactants to saddle 1", "its_parts_by_ωB97M-V_kJ_per_mol": {"energy_in_a_vacuum": 102.5, "the_continuum": -56.1, "zero_point_energy": 11.9, "thermal_enthalpy": -4.0, "minus_T_times_entropy": 63.1}, "the_same_rise_by_the_structures'_B3LYP-D4_kJ_per_mol": 120.6}, "rates": [{"celsius": 25, "barrier_by_ωB97M-V_kJ_per_mol": 117.5, "log10_of_the_rate_per_second_with_1_mol_per_L_of_etchant": {"ωB97M-V": -7.8, "PBE0-D3(BJ)": -8.5, "r²SCAN-D4": -7.4, "LC-ωPBE-D3(BJ)": -8.6, "ωB97M-V in C-PCM": -11.8}, "log10_of_the_dilute_rate_constant_from_the_separate_reactants_by_ωB97M-V_L_per_mol_s": -7.8}, {"celsius": 80, "barrier_by_ωB97M-V_kJ_per_mol": 129.1, "log10_of_the_rate_per_second_with_1_mol_per_L_of_etchant": {"ωB97M-V": -6.2, "PBE0-D3(BJ)": -6.8, "r²SCAN-D4": -5.9, "LC-ωPBE-D3(BJ)": -6.9, "ωB97M-V in C-PCM": -9.6}}], "net_reaction": {"about": "That bond's reaction with the neutral reagent, between separate molecules in the continuum with no explicit water, each at 1 mol/L but for water, which is pure. Against eight measured equilibria, ωB97M-V's net reactions are 28 kJ/mol (109%) too favourable for the four in which HF replaces a borate's OH, and 6 (47%) off on average for the rest.", "smiles": "CC(=O)O + C[Si](C)(C)O[Si](O)(O)O >> CC(=O)O[Si](C)(C)C + O[Si](O)(O)O", "free_energy_at_25_C_kJ_per_mol": {"ωB97M-V": 16.6, "PBE0-D3(BJ)": 18.1, "r²SCAN-D4": 17.2, "LC-ωPBE-D3(BJ)": 19.0, "CCSD(T)": 17.1, "ωB97M-V in C-PCM": 18.7}, "energy_without_thermal_terms_by_ωB97M-V_kJ_per_mol": 20.2}, "starts_in_the_search": 9073, "series": ["Si–OSi(OH)₃, with OH or CH₃ on the centre, in which what changes is the number of CH₃ groups on the centre", "Si(CH₃)₃–OSi(OH)₃ with each etchant"], "structures_ang": {"the separate cluster": ["C 0.528 1.488 2.069", "Si 0.647 0.422 0.548", "C 1.447 1.340 -0.864", "C 1.530 -1.180 0.903", "O -0.928 0.057 0.106", "Si -1.859 -0.747 -0.932", "O -2.754 -1.910 -0.203", "O -0.844 -1.360 -2.069", "O -3.027 0.198 -1.583", "H 0.018 0.955 2.888", "H -0.031 2.415 1.860", "H 1.535 1.771 2.421", "H 0.890 2.262 -1.099", "H 1.481 0.718 -1.773", "H 2.481 1.623 -0.605", "H 1.024 -1.739 1.708", "H 1.561 -1.822 0.007", "H 2.569 -0.990 1.221", "H -2.290 -2.606 0.285", "H -1.220 -1.874 -2.798", "H -2.757 0.979 -2.088"], "the reactants' complex": ["C 1.550 0.753 -1.184", "Si 0.041 1.759 -0.756", "C -0.924 2.226 -2.278", "C 0.487 3.255 0.257", "O -0.960 0.808 0.220", "Si -1.483 -0.747 0.196", "O -0.307 -1.688 0.870", "O -1.721 -1.312 -1.310", "O -2.911 -0.850 0.960", "O 0.333 -2.676 -2.398", "C 1.337 -3.102 -1.826", "C 2.461 -3.790 -2.540", "O 1.529 -2.979 -0.526", "O 0.947 -0.627 2.969", "O -0.801 1.519 2.955", "O -3.244 0.338 3.352", "H 2.260 1.357 -1.773", "H 1.284 -0.134 -1.781", "H 2.066 0.411 -0.272", "H -0.316 2.866 -2.940", "H -1.838 2.782 -2.011", "H -1.220 1.330 -2.847", "H 1.075 2.978 1.147", "H 1.093 3.950 -0.347", "H -0.414 3.794 0.592", "H 0.192 -1.320 1.656", "H -0.971 -1.808 -1.728", "H -3.057 -0.401 1.836", "H -2.418 0.877 3.360", "H 2.731 -4.718 -2.016", "H 3.344 -3.130 -2.520", "H 2.185 -4.001 -3.580", "H 1.842 -0.339 2.734", "H 0.433 0.206 3.090", "H -0.557 2.431 3.174", "H -0.868 1.487 1.977", "H -3.969 0.981 3.346", "H 0.783 -2.488 -0.058"], "saddle 1": ["C 1.006 0.546 1.720", "Si -0.561 0.169 0.750", "C -0.958 0.468 -1.067", "C -2.050 -0.128 1.848", "O -0.031 -1.540 0.421", "Si -0.724 -3.000 0.321", "O -2.288 -2.950 -0.178", "O -0.741 -3.773 1.771", "O 0.087 -3.929 -0.751", "O 0.727 3.086 -0.266", "C -0.291 3.288 0.454", "C -0.683 4.729 0.737", "O -0.997 2.377 0.984", "O 2.353 1.299 -1.420", "O 1.216 -2.636 -2.974", "O 2.120 -1.189 -0.996", "H 1.901 0.567 1.082", "H 1.146 -0.272 2.446", "H 0.955 1.494 2.270", "H -1.460 1.422 -1.267", "H -0.058 0.409 -1.696", "H -1.622 -0.351 -1.390", "H -2.958 -0.302 1.248", "H -1.891 -1.015 2.483", "H -2.244 0.728 2.509", "H -2.940 -2.493 0.374", "H 0.064 -3.745 2.310", "H 0.429 -3.521 -1.576", "H 1.697 1.881 -0.940", "H -1.723 4.806 1.084", "H -0.023 5.118 1.531", "H -0.533 5.355 -0.154", "H 3.228 1.606 -1.133", "H 2.214 -0.163 -1.175", "H 0.610 -2.189 -3.587", "H 1.827 -3.144 -3.532", "H 1.314 -1.345 -0.385", "H 1.881 -1.662 -1.854"], "intermediate 1": ["C 1.098 0.568 1.706", "Si -0.521 0.331 0.766", "C -0.915 0.494 -1.076", "C -1.970 -0.099 1.883", "O 0.031 -1.486 0.405", "Si -0.720 -2.913 0.338", "O -2.296 -2.815 -0.123", "O -0.735 -3.682 1.794", "O 0.017 -3.900 -0.742", "O 0.731 3.064 -0.238", "C -0.286 3.223 0.474", "C -0.820 4.614 0.737", "O -0.953 2.264 1.008", "O 2.399 1.288 -1.459", "O 1.149 -2.656 -2.998", "O 2.095 -1.225 -1.004", "H 1.982 0.506 1.056", "H 1.183 -0.249 2.441", "H 1.139 1.524 2.245", "H -1.371 1.455 -1.349", "H -0.026 0.344 -1.704", "H -1.622 -0.310 -1.338", "H -2.914 -0.134 1.313", "H -1.836 -1.072 2.380", "H -2.091 0.661 2.670", "H -2.904 -2.293 0.421", "H 0.081 -3.671 2.316", "H 0.355 -3.515 -1.579", "H 1.752 1.862 -0.970", "H -1.761 4.739 0.177", "H -1.056 4.737 1.804", "H -0.107 5.384 0.416", "H 3.275 1.587 -1.169", "H 2.225 -0.222 -1.196", "H 0.549 -2.192 -3.605", "H 1.744 -3.174 -3.564", "H 1.251 -1.345 -0.377", "H 1.848 -1.690 -1.858"], "saddle 2": ["C 0.595 1.861 0.664", "Si -0.685 0.724 -0.123", "C -2.407 0.949 0.585", "C -0.446 -0.725 -1.308", "O -0.120 -0.646 1.340", "Si -0.920 -1.609 2.337", "O 0.129 -2.814 2.771", "O -1.395 -0.928 3.756", "O -2.296 -2.233 1.682", "O 1.002 1.840 -2.481", "C -0.164 2.276 -2.446", "C -0.662 3.258 -3.479", "O -1.033 1.939 -1.549", "O 2.270 -1.030 0.891", "O 2.152 -3.631 1.071", "O 2.860 0.095 -1.402", "H 1.629 1.530 0.493", "H 0.504 2.888 0.283", "H 0.433 1.878 1.753", "H -2.822 1.922 0.281", "H -3.092 0.164 0.228", "H -2.403 0.918 1.685", "H -1.137 -1.529 -1.013", "H -0.657 -0.463 -2.354", "H 0.568 -1.145 -1.255", "H -0.166 -3.462 3.429", "H -2.107 -0.272 3.737", "H -2.271 -2.518 0.757", "H 2.149 0.703 -1.721", "H -1.531 2.829 -4.001", "H -1.004 4.176 -2.976", "H 0.123 3.503 -4.205", "H 2.353 -2.035 0.831", "H 1.209 -0.847 1.107", "H 1.378 -3.519 1.672", "H 1.803 -4.080 0.285", "H 2.511 -0.617 -0.004", "H 3.650 0.652 -1.322"], "the products' complex": ["C -0.029 -2.161 -0.029", "Si -1.791 -1.580 0.023", "C -2.994 -2.986 -0.110", "C -2.183 -0.463 1.453", "O 1.067 1.181 0.820", "Si 2.534 1.569 0.187", "O 2.834 0.384 -0.918", "O 2.562 3.048 -0.496", "O 3.634 1.631 1.379", "O -0.754 1.076 -1.238", "C -1.588 0.431 -1.879", "C -2.110 0.862 -3.215", "O -2.095 -0.702 -1.444", "O 0.482 3.377 -2.185", "O 3.771 -0.537 2.964", "O 1.043 -0.543 3.006", "H 0.149 -2.786 -0.919", "H 0.681 -1.322 -0.040", "H 0.181 -2.773 0.865", "H -4.033 -2.619 -0.153", "H -2.800 -3.593 -1.009", "H -2.900 -3.642 0.771", "H -3.213 -0.079 1.372", "H -1.494 0.390 1.518", "H -2.108 -1.036 2.393", "H 3.612 0.480 -1.487", "H 1.836 3.247 -1.146", "H 3.750 0.837 1.969", "H 0.337 1.035 0.178", "H -3.207 0.942 -3.166", "H -1.672 1.820 -3.518", "H -1.872 0.085 -3.959", "H -0.066 2.604 -1.915", "H -0.057 4.155 -1.973", "H 2.792 -0.637 3.084", "H 4.119 -0.343 3.848", "H 0.630 -1.383 2.755", "H 0.951 0.033 2.213"]}, "run_times": ["search by a learned potential (OrbMol-v2) plus a model of solvation (38 atoms): 971 s on 32 vCPUs (AMD EPYC).", "convergence of saddles, with the descents to their ends, by B3LYP-D4 in C-PCM water, in PySCF, 3 runs (38 atoms): 1,396 to 3,495 s each on 16 vCPUs (Intel Xeon).", "relaxation of the lowest candidates by B3LYP-D4 in C-PCM water, in PySCF, 4 runs (38 atoms): 159 to 1,261 s each on 16 vCPUs (AMD EPYC, Intel Xeon).", "vibrations by B3LYP-D4 in C-PCM water, in PySCF, 5 runs (38 atoms): 1,337 to 1,755 s each on 32 vCPUs (AMD EPYC).", "def2-TZVPD single points in PySCF, in four functionals in SMD water, and in ωB97M-V also in C-PCM and a vacuum, 6 runs (38 atoms): 1,202 to 1,838 s each on 8 vCPUs (Intel Xeon).", "search by a learned potential (OrbMol-v2) plus a model of solvation, 3 runs (17 to 21 atoms): 64 to 685 s each on 16 vCPUs (AMD EPYC).", "relaxation of the lowest candidates by B3LYP-D4 in C-PCM water, in PySCF (21 atoms): 327 s on 8 vCPUs (AMD EPYC).", "vibrations by B3LYP-D4 in C-PCM water, in PySCF, 3 runs (17 to 21 atoms): 131 to 338 s each on 16 vCPUs (AMD EPYC).", "relaxation of the lowest candidates by B3LYP-D4 in C-PCM water, in PySCF, 4 runs (8 to 20 atoms): 30 to 272 s each on 4 vCPUs (AMD EPYC).", "search by a learned potential (OrbMol-v2) plus a model of solvation, 2 runs (8 to 9 atoms): 22 to 208 s each on 4 vCPUs (AMD EPYC).", "vibrations by B3LYP-D4 in C-PCM water, in PySCF, 2 runs (8 to 9 atoms): 50 to 62 s each on 4 vCPUs (AMD EPYC).", "def2-TZVPD single points in PySCF, in four functionals in SMD water, and in ωB97M-V also in C-PCM and a vacuum, 5 runs (8 to 21 atoms): 44 to 563 s each on 4 vCPUs (AMD EPYC, Intel Xeon)."]}